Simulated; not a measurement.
{"formula": "MgCrAs2O7", "space_group": "P2_1/c", "property": "band gap", "method": {"name": "HSE06, without phonons or spin–orbit coupling", "program": "dft", "known_error": "In our tests on 44 magnetic insulators of 3d metals, HSE06 missed the measured gap, mostly an edge of absorption, by 0.7 eV on average, and was usually too wide."}, "notes": ["Excitations within a partly filled d shell can absorb light far below this gap.", "Coordinates of k are in the reciprocal axes of the conventional cell.", "The remaining notes are on the crystal's structure and ground state.", "r²SCAN+U can choose the wrong magnetic order, or give one to a crystal that really has none."], "caution": "The crystal's structure or ground state is in some doubt; see the notes after the results.", "values": {"band_gap_eV": 2.76, "gap_type": "indirect", "valence_top_at": "zone-boundary point k = (0.5, 0.5, 0)", "conduction_bottom_at": "Γ", "least_direct_gap_eV": 2.8, "least_direct_gap_at": "Γ", "sizes_of_the_largest_moments_within_atomic_spheres_μB": {"Cr": 3.1}}, "structure": {"cell": {"a": 7.219, "b": 8.569, "c": 9.592, "beta": 113.96}, "sites": [["Mg", "4e", 0.2341, 0.068, 0.1113], ["Cr", "4e", 0.2879, 0.0597, 0.6547], ["As", "4e", 0.0462, 0.7297, 0.7344], ["As", "4e", 0.4647, 0.7296, 0.0334], ["O", "4e", 0.0104, 0.5891, 0.6057], ["O", "4e", 0.1429, 0.2425, 0.7057], ["O", "4e", 0.1041, 0.5992, 0.1845], ["O", "4e", 0.2417, 0.653, 0.8961], ["O", "4e", 0.3698, 0.2414, 0.5491], ["O", "4e", 0.4282, 0.6002, 0.6], ["O", "4e", 0.4858, 0.0835, 0.3393]], "relaxed_in": "r²SCAN+U (U = 1 eV on Cr)", "starting_structure": "a calculated one from the Materials Project"}, "ground_state": {"method": "r²SCAN+U", "program": "dft", "energy_above_hull_meV_per_atom": 108, "band_gap_eV": 1.53, "magnetic_order": "antiferromagnetic", "kind_of_order_is_decided_in_this_method": false}, "notes_on_the_results": {"notes": ["The remaining notes are on the crystal's structure and ground state.", "The crystal's relaxation moved far from the starting structure.", "The magnetic order is undecided, since the lowest states are too close to rank with confidence.", "The gap depends on the order: in r²SCAN+U and on the same k-points, another state, with a net moment of 4.0 μB per formula unit, has a gap that is 0.06 eV narrower."]}, "run_times": {"this_property": ["HSE06 single point with band energies (44 atoms, 20 k-points, bands at 6 k-points, spin-polarised): 91 s on 32 vCPUs (AMD EPYC)."]}}